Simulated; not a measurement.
{"formula": "CdSO4", "space_group": "Pmn2_1", "property": "relaxed structure and ground state", "method": {"name": "HSEsol", "program": "dft", "in_general": "The crystal is relaxed with density functional theory in a plane-wave PAW code, using HSEsol, a hybrid of PBEsol with a quarter of exact exchange at short range, with spin. DFT starts from a learned potential's guess (PET-MAD or PET-OMat) where that lies near the starting structure, and from the starting structure too where the guess goes far. A few collinear magnetic orders are tried wherever a moment survives, and the relaxation keeps the starting symmetry unless such an order lowers it. All this is at 0 K, for perfectly ordered crystals, without zero-point energy, spin–orbit coupling, a Hubbard U or long-range dispersion forces. Here r²SCAN relaxes each crystal first and searches its magnetic orders. HSEsol then relaxes it again on a coarser k-mesh, and its energy is corrected to the usual mesh by the change that r²SCAN shows between the two. In HSE06, where we tested it, that leaves an error of about 2 meV per atom in an insulator, and up to 20 in a metal. Where both functionals give a crystal no moments and a gap of over 0.15 eV, and r²SCAN shows that the coarser mesh displaces its structure, that is corrected in the same way.", "caveats": ["HSEsol keeps HSE06's screening length, which HSE06's authors chose partly by its agreement with 13 solids' measured band gaps, and this crystal may have been among them.", "This is the usual orthorhombic CdSO₄. We have no sound structure of the trigonal form that has also been reported."]}, "values": {"volume_Å3_per_atom": 12.06, "density_g_per_cm3": 4.78, "formation_energy_eV_per_atom": -1.522, "band_gap_eV": 5.36, "least_direct_gap_eV": 5.63, "magnetic_order": "none"}, "structure": {"cell": {"a": 6.477, "b": 4.713, "c": 4.741}, "sites": [["Cd", "2a", 0, 0.1291, 0], ["S", "2a", 0, 0.6667, 0.4695], ["O", "2a", 0, 0.364, 0.4054], ["O", "2a", 0, 0.7008, 0.7765], ["O", "4b", 0.1811, 0.808, 0.3413]], "relaxed_in": "HSEsol", "starting_structure": "a measured one from the Crystallography Open Database", "before_relaxation": {"space_group": "Pmn2_1", "cell": {"a": 6.558, "b": 4.698, "c": 4.719}, "sites": [["Cd", "2a", 0, 0.1416, 0], ["S", "2a", 0, 0.6657, 0.4806], ["O", "2a", 0, 0.36, 0.4203], ["O", "2a", 0, 0.7009, 0.7921], ["O", "4b", 0.1798, 0.8052, 0.3513]]}}, "measured": ["Measured at an unlisted temperature: a = 6.558 Å, b = 4.698 Å and c = 4.719 Å (Zeitschrift für Kristallographie 153, 121, 1980; COD 8103529). The relaxed volume is 0.5% smaller. In the measured cell, the relaxed fractional coordinates put every atom within 0.08 Å of its measured place."], "notes_on_the_results": {"notes": ["Relaxed CdSO₄: space group Pmn2_1, 12 atoms in the primitive cell, 12.06 Å³ per atom, 4.78 g/cm³", "Neighbours: Cd has 7 O (6 at 2.22 to 2.51 and 1 at 2.90 Å) [1 more O at 3.03 Å]. S has 4 O (2 at 1.46 and 2 at 1.48 Å). O1 has 1 S at 1.46 Å and 1 Cd at 2.22 Å (S–O–Cd 132°). O2 has 1 S at 1.46 Å and 2 Cd at 2.28 and 2.90 Å. O3 has 1 S at 1.48 Å and 2 Cd at 2.22 and 2.51 Å. The shortest Cd–S distance is 3.12 Å.", "Formation energy: −1.522 eV per atom, from hcp Cd (space group P6_3/mmc), orthorhombic S₈ (space group Fddd) and O₂ molecules.", "Magnetism: no moments.", "r²SCAN had relaxed the crystal to 12.24 Å³ per atom.", "Band gap (HSEsol): 5.36 eV, indirect, from the zone-boundary point k = (0.5, 0, 0.5) to Γ. The least direct gap is 5.63 eV, at Γ. On this structure r²SCAN's gap is 4.25 eV, from the zone-boundary point k = (0, 0.5, 0) to Γ, and its least direct gap is 4.50 eV. Here k is in the reciprocal axes of the conventional cell."]}, "run_times": {"this_calculation": ["r²SCAN single point, 4 runs (12 atoms): from 4 s (24 k-points) to 13 s (240 k-points) on 4 vCPUs (AMD EPYC), summing to 41 s.", "r²SCAN relaxation (12 atoms, 72 k-points, 6 steps): 14 s on 4 vCPUs (AMD EPYC).", "HSEsol relaxation (12 atoms, 24 k-points, 8 steps): 2.1 min on 16 vCPUs (AMD EPYC).", "r²SCAN single point with band energies, 3 runs (12 atoms, 72 k-points): from 6 s (bands at 7 k-points) to 12 s (bands at 103 k-points) on 4 vCPUs (AMD EPYC), summing to 25 s.", "HSEsol single point with band energies (12 atoms, 32 k-points, bands at 1 k-point): 18 s on 16 vCPUs (Intel Xeon).", "Together these used 45 vCPU-minutes."]}}